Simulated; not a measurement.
{"formula": "Ag2S2O7", "space_group": "P-1", "property": "surface energy and band edges", "of": {"face": "(1 0 0)", "termination": "O, with O at 0.11 Å, O at 0.22 Å and 2 Ag at 0.37 Å beneath it as cut"}, "method": {"name": "r²SCAN on a slab, with HSE06 for the band edges that are marked so", "program": "dft", "known_error": "In our tests on ten faces, ionisation energies were on average 0.4 eV off in HSE06 and 0.8 in r²SCAN, and up to 1.1 and 1.7 too low (MgO), and seven faces' affinities 0.3 and 0.4 eV off on average, and up to 0.9 and 1.2; the surface energy is untested."}, "notes": ["The band edges are the crystal's own, and leave out the face's states in the gap.", "The cut breaks 8.5 Ag–O (2.54 Å) bonds per nm², besides 4.2 Ag–O (2.97 Å) contacts, for the two new faces together.", "The slab is bare and stoichiometric. A learned potential (PET-OMat) chose its cut and starting positions, from which r²SCAN relaxed it, with its middle held. A reconstruction may have been missed.", "The remaining notes are on the crystal's structure and ground state.", "r²SCAN puts Cu's and Ag's filled d levels too high, so such a compound's gap is typically 0.8 to 1.5 eV too narrow, and can close."], "structure": {"cell": {"a": 6.783, "b": 6.818, "c": 6.924, "alpha": 87.13, "beta": 63.37, "gamma": 85.08}, "sites": [["Ag", "2i", 0.2022, 0.3806, 0.2889], ["Ag", "2i", 0.205, 0.8697, 0.9328], ["S", "2i", 0.2895, 0.3759, 0.777], ["S", "2i", 0.3012, 0.8766, 0.3793], ["O", "2i", 0.1431, 0.9025, 0.6031], ["O", "2i", 0.1612, 0.4405, 0.663], ["O", "2i", 0.1804, 0.2393, 0.9578], ["O", "2i", 0.2374, 0.7498, 0.2573], ["O", "2i", 0.3836, 0.5313, 0.8376], ["O", "2i", 0.3941, 0.0557, 0.2632], ["O", "2i", 0.4931, 0.2481, 0.5909]], "relaxed_in": "r²SCAN", "starting_structure": "a calculated one from the Materials Project", "slab": {"atoms": 66, "thickness_A": 18.1, "surface_cell": {"a": 6.82, "b": 6.92, "gamma": 87.1}}}, "values": {"surface_energy_J_per_m2": 0.17, "ionisation_energy_eV": 6.97, "electron_affinity_eV": 3.97, "ionisation_energy_hse06_eV": 7.93, "electron_affinity_hse06_eV": 3.5, "gap_at_face_eV": 2.62, "filled_surface_states_above_valence_top_eV": 0.37, "tensile_surface_stress_averaged_over_directions_N_per_m": 0.2, "outer_atoms_move_out_from_slab_middle_A": {"O": 0.07}}, "ground_state": {"method": "r²SCAN", "program": "dft", "energy_above_hull_meV_per_atom": 0, "magnetic_order": "none"}, "run_times": {"this_property": ["The learned potential PET-OMat, first guess at the structure, which DFT may not use (22 atoms): 12 s on 4 vCPUs (Intel Xeon).", "The learned potential PET-OMat, screening and relaxations of candidate slabs, 3 runs (at most 128 atoms): from 2.3 min (1 face) to 12 min (14 faces) on 16 vCPUs, summing to 18 min.", "r²SCAN relaxation in a fixed cell, 10 runs (9 k-points, cell with vacuum): from 27 s (44 atoms, 7 steps) to 80 s (66 atoms, 15 steps) on 16 vCPUs (AMD EPYC), summing to 7.7 min.", "r²SCAN single point, 10 runs (9 k-points, cell with vacuum): from 13 s (44 atoms) to 26 s (66 atoms) on 16 vCPUs (AMD EPYC), summing to 3.1 min.", "r²SCAN single point, 8 runs: from 20 s (22 atoms, 36 k-points) to 34 s (44 atoms, 4 k-points, cell with vacuum) on 4 vCPUs (AMD EPYC), summing to 3.7 min.", "r²SCAN single point with band energies, 5 runs (66 atoms, 9 k-points, bands at 20 k-points, cell with vacuum): 40 to 47 s each on 16 vCPUs (AMD EPYC), summing to 3.6 min.", "r²SCAN single point with band energies, 2 runs (22 atoms, bands at 1 k-point): 12 s (3×3×3 k-mesh) and 20 s (36 k-points) on 4 vCPUs (AMD EPYC).", "HSE06 single point with band energies (22 atoms, 36 k-points, bands at 2 k-points): 41 s on 16 vCPUs (AMD EPYC).", "HSE06 single point, 5 runs (44 atoms, 4 k-points, cell with vacuum): 5.2 to 11 min each on 16 vCPUs (AMD EPYC), summing to 36 min.", "Together these used 19 vCPU-hours.", "These runs were for 5 cuts of its faces together."]}}